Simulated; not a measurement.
{"formula": "RbKPuBr6", "space_group": "Cc", "property": "magnetic ordering temperature, exchange couplings and magnons", "method": {"name": "r²SCAN+U (U = 1 eV on Pu) fit to collinear orders' energies, with a classical Monte Carlo", "program": "The DFT code and UppASD 6.0.2", "known_error": "Our tests had too few crystals with such spins to give its error."}, "notes": ["These values belong to the calculated collinear order, which may well not be the real one, and another order would have others.", "The couplings are from the energies of collinear orders, with the relaxed crystal held. 14 runs were made, in cells of up to 36 atoms. The k-meshes have 8 to 18 points.", "The Curie–Weiss temperature is much rougher than an ordering temperature, and can have the wrong sign where couplings compete.", "With the same couplings, quantum spins S would have mean-field and Curie–Weiss temperatures (S + 1)/S times as large as these classical ones.", "With a U the couplings and magnons may still be too strong. Classical spins order too low, which can hide that in the temperature.", "The remaining notes are on the crystal's structure and ground state.", "An order of f orbitals can distort a crystal far more here than it really does.", "r²SCAN+U can choose the wrong magnetic order, or give one to a crystal that really has none."], "caution": "Some of these results are doubtful; see the notes after them.", "structure": {"cell": {"a": 7.71, "b": 13.637, "c": 12.43, "beta": 90.74}, "sites": [["Rb", "4a", 0, 0.0219, 0], ["K", "4a", 0.0118, 0.3214, 0.2575], ["Pu", "4a", 0.0052, 0.3541, 0.8763], ["Br", "4a", 0.0655, 0.1768, 0.7762], ["Br", "4a", 0.2163, 0.1014, 0.2501], ["Br", "4a", 0.2279, 0.4588, 0.7465], ["Br", "4a", 0.2712, 0.3044, 0.0168], ["Br", "4a", 0.2912, 0.2453, 0.5161], ["Br", "4a", 0.4524, 0.0313, 0.9779]], "relaxed_in": "r²SCAN+U (U = 1 eV on Pu)", "starting_structure": "a calculated one from the Alexandria database"}, "values": {"curie_temperature_K": null}, "ground_state": {"method": "r²SCAN+U", "program": "dft", "energy_above_hull_meV_per_atom": 11, "magnetic_order": "ferromagnetic", "kind_of_order_is_decided_in_this_method": false}, "notes_on_the_results": {"notes": ["Because of the f moments of Pu, none of the figures below is given as a value.", "They are fitted to E = −Σ J e·e over pairs of unit vectors, so a positive J favours parallel spins. There are 6 couplings, out to 7.9 Å, which take in those of longer bonds. The fit misses the energies by 0.00 meV per spin, where those energies span 0.70 meV per spin. The spins are Pu 4.0 μB, by the orders' net moments. Spin–orbit coupling is left out, and the functional describes the f moments of Pu badly, so what follows may be far from the truth. One of the orders lies 0.08 meV per spin below the calculated order.", "The chief couplings in meV, each with the first atom's number of such neighbours: Pu–Pu +0.08 (2 at 7.38 Å), −0.14 (2 at 7.71 Å), 0.00 (2 at 7.81 Å), +0.16 (2 at 7.83 Å), +0.07 (2 at 7.83 Å), −0.02 (2 at 7.88 Å).", "All of one atom's couplings add up to: Pu +0.30 meV.", "Cooled in UppASD, the model ends in a spiral with a period of about 19 Å, 0.12 meV per spin below this order. That gain is 44.3% of the cooled state's energy. In that state the Pu–Pu pairs at 7.71 Å that are parallel in this order have a mean cosine of −0.83, and the Pu–Pu pairs at 7.83 Å that are parallel in this order have a mean cosine of +0.23.", "In a classical Monte Carlo (UppASD) the cooled state orders at 0.79 K, against 2.1 K in mean field. That state isn't the collinear order that was calculated. The Curie–Weiss temperature is +1.1 K for these classical spins.", "The remaining notes are on the crystal's structure and ground state.", "The crystal's relaxation moved far from the starting structure.", "The crystal's relaxation began in space group P-31c with 18 atoms in the primitive cell, and didn't keep that symmetry.", "The ground state's moments on plutonium are the spins alone, without the orbital moments that spin–orbit coupling brings. The real moments on plutonium, and their order, may be quite different, or they may vanish.", "The magnetic order is undecided, since the lowest states are too close to rank with confidence. The spins lie 7.4 Å or more apart and hardly couple, so they would be paramagnetic at all but the lowest temperatures."]}, "run_times": {"this_property": ["r²SCAN+U single point, 13 runs (spin-polarised): from 52 s (18 atoms, 18 k-points) to 2.6 min (36 atoms, 12 k-points) on 16 vCPUs (Intel Xeon), summing to 20 min.", "r²SCAN+U single point (18 atoms, 18 k-points, spin-polarised): 97 s on 4 vCPUs (Intel Xeon).", "UppASD, classical Heisenberg Monte Carlo temperature scan with the model's ground state (2 spins and 12 couplings per cell, supercells of some thousands of spins): 29 s on 16 vCPUs (AMD EPYC).", "Together these used 5.6 vCPU-hours."]}}